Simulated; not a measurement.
{"formula": "In8Sn3Bi2", "space_group": "C2/m", "property": "Bader charges", "method": {"name": "r²SCAN, with Bader's analysis of the density", "program": "our DFT code", "known_error": "In our tests on over 100 crystals, our DFT code's and VASP's mean charges of an element differed by 0.01 e in the median, and by about 0.3 e at most, in perchlorates, where our DFT code's match a calculation with all the electrons."}, "notes": ["Sites are numbered by element in the order of the structure's list, and are given only where an element's atoms differ by 0.05 e or more.", "A Bader charge is not an oxidation state: in a salt it's usually smaller, and in an alloy it also counts how the atoms share the space.", "Our own script averages the atoms' charges, and gives any maximum of the density on a bond between two like atoms of a non-metal or metalloid to those atoms.", "Electrons between the atoms, as in an electride, count as an atom's unless the density has a maximum there.", "The values leave out spin–orbit coupling.", "The remaining notes are on the crystal's structure and ground state.", "r²SCAN puts grey tin, the reference for Sn, about 0.1 eV per atom too far below white tin, the metal (against the real difference in Mehl et al., arXiv:2010.07168). So a metal's formation energy can be about 0.1 eV too high for each Sn atom, as our fit to measured intermetallics also finds, with a wide scatter. That changes its energy above the hull only where elemental Sn is a competing phase."], "values": {"mean_charges_e": {"In": 0.13, "Sn": -0.11, "Bi": -0.35}, "charges_of_unlike_sites_e": {"In1": 0.18, "In2": 0.07, "In3": 0.13, "Sn1": -0.07, "Sn2": -0.13}, "mean_basin_volumes_Å3": {"In": 26.8, "Sn": 28.9, "Bi": 35.2}}, "structure": {"cell": {"a": 18.754, "b": 6.376, "c": 6.338, "beta": 101.32}, "sites": [["In", "4i", 0.1456, 0, 0.8008], ["In", "4i", 0.4259, 0, 0.0704], ["In", "8j", 0.1463, 0.2567, 0.353], ["Sn", "2a", 0, 0, 0], ["Sn", "4h", 0, 0.2508, 0.5], ["Bi", "4i", 0.2712, 0, 0.2224]], "relaxed_in": "r²SCAN", "starting_structure": "a calculated one from the Alexandria database"}, "ground_state": {"method": "r²SCAN", "program": "our DFT code", "energy_above_hull_meV_per_atom": 99, "magnetic_order": "none"}, "run_times": {"this_property": ["Our DFT code, r²SCAN single point with Bader charges (13 atoms, 240 k-points): 11 s on 16 vCPUs (AMD EPYC)."]}}